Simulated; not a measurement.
{"formula": "Ag2Co3(P2O7)2", "space_group": "P-1", "property": "band gap", "method": {"name": "HSE06, without phonons or spin–orbit coupling", "program": "dft", "known_error": "In our tests on 44 magnetic insulators of 3d metals, HSE06 missed the measured gap, mostly an edge of absorption, by 0.7 eV on average, and was usually too wide."}, "notes": ["Excitations within a partly filled d shell can absorb light far below this gap.", "Coordinates of k are in the reciprocal axes of the conventional cell.", "The remaining notes are on the crystal's structure and ground state.", "r²SCAN+U can choose the wrong magnetic order, or give one to a crystal that really has none."], "caution": "The crystal's structure or ground state is in some doubt; see the notes after the results.", "structure": {"cell": {"a": 5.326, "b": 6.421, "c": 16.422, "alpha": 81.02, "beta": 81.14, "gamma": 72.78}, "sites": [["Ag", "2i", 0.1067, 0.2689, 0.4767], ["Ag", "2i", 0.4052, 0.7309, 0.6315], ["Co", "2i", 0.0263, 0.6393, 0.3011], ["Co", "2i", 0.2015, 0.2824, 0.0872], ["Co", "2i", 0.2336, 0.9581, 0.841], ["P", "2i", 0.1791, 0.1031, 0.2793], ["P", "2i", 0.2932, 0.7818, 0.0418], ["P", "2i", 0.3622, 0.4261, 0.8248], ["P", "2i", 0.4217, 0.761, 0.4138], ["O", "2i", 0.0175, 0.0239, 0.727], ["O", "2i", 0.0397, 0.3073, 0.3226], ["O", "2i", 0.1192, 0.9855, 0.0809], ["O", "2i", 0.1588, 0.6029, 0.0499], ["O", "2i", 0.1742, 0.6494, 0.8438], ["O", "2i", 0.2134, 0.2849, 0.7959], ["O", "2i", 0.2816, 0.3463, 0.593], ["O", "2i", 0.2605, 0.613, 0.3977], ["O", "2i", 0.3066, 0.8678, 0.4927], ["O", "2i", 0.351, 0.1411, 0.1988], ["O", "2i", 0.3957, 0.5519, 0.2317], ["O", "2i", 0.3957, 0.9577, 0.3383], ["O", "2i", 0.4098, 0.8417, 0.9531], ["O", "2i", 0.4427, 0.3009, 0.9131]], "relaxed_in": "r²SCAN+U (U = 2.3 eV on Co)", "starting_structure": "a measured one from the Crystallography Open Database"}, "values": {"band_gap_eV": 3.61, "gap_type": "indirect", "valence_top_at": "zone-boundary point k = (0.5, 0, 0.5)", "conduction_bottom_at": "Γ", "least_direct_gap_eV": 3.78, "least_direct_gap_at": "Γ", "sizes_of_the_largest_moments_within_atomic_spheres_μB": {"Co": 2.66}}, "ground_state": {"method": "r²SCAN+U", "program": "dft", "energy_above_hull_meV_per_atom": 0, "band_gap_eV": 2.62, "magnetic_order": "antiferromagnetic", "kind_of_order_is_decided_in_this_method": false}, "notes_on_the_results": {"notes": ["The remaining notes are on the crystal's structure and ground state.", "The magnetic order is undecided, since the lowest states are too close to rank with confidence."]}, "run_times": {"this_property": ["HSE06 single point with band energies (46 atoms, 16 k-points, bands at 4 k-points, spin-polarised): 4.2 min on 32 vCPUs (AMD EPYC)."]}}